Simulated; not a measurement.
{"formula": "Ta3W", "space_group": "Pm-3n", "property": "plasma frequency and Fermi velocity", "method": {"name": "r²SCAN", "program": "The DFT code and BoltzTraP2 26.3.1", "known_error": "In our tests on 28 metals, its plasma frequencies missed the measured ones by 13% in the median and were mostly too high, most of all in the magnets Fe and FeSn, at 1.7 and 2.6 times the measured."}, "notes": ["BoltzTraP2 interpolated the bands from 385 irreducible k-points. The sums over the Fermi surface are at 300 K, without spin–orbit coupling. The plasma frequency is Drude's, unscreened. All electrons are taken to have one mean free path λ, which isn't calculated. Correlations that make electrons heavier are left out."], "caution": "The crystal's structure or ground state is in some doubt; see the notes after the results.", "structure": {"cell": {"a": 5.22}, "sites": [["Ta", "6c", 0.25, 0, 0.5], ["W", "2a", 0, 0, 0]], "relaxed_in": "r²SCAN", "starting_structure": "a calculated one from the Alexandria database"}, "values": {"plasma_frequency_eV": 3.53, "rms_fermi_velocity_1e5_m_per_s": 2.6, "resistivity_times_mean_free_path_1e-16_ohm_m2": 11.7}, "ground_state": {"method": "r²SCAN", "program": "dft", "energy_above_hull_meV_per_atom": 82, "magnetic_order": "none"}, "notes_on_the_results": {"notes": ["On their own k-mesh, these sums have 1.25 states per eV and atom at the Fermi level.", "The remaining notes are on the crystal's structure and ground state.", "The crystal lies 82 meV per atom above another structure of this formula, one from Alexandria in space group Immm."]}, "run_times": {"this_property": ["r²SCAN single point with band energies, 5 runs (8 atoms, 500 k-points): from 10 s (bands at 28 k-points) to 15 s (bands at 146 k-points) on 4 vCPUs (AMD EPYC), summing to 66 s.", "r²SCAN single point with band energies, 5 runs (8 atoms, 500 k-points): from 9 s to 12 s (both of those: bands at 320 k-points) on 16 vCPUs (AMD EPYC), summing to 51 s.", "BoltzTraP2, band interpolation and Boltzmann transport, 4 runs (8 atoms, 7 bands): from 5 s (28 irreducible k-points) to 7 s (385 irreducible k-points) on 4 vCPUs (AMD EPYC), summing to 22 s.", "Together these used 19 vCPU-minutes."]}}